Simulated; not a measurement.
{"material": "amorphous SiO₂/largely crystalline HfO₂ with an oxide layer of 75% Mo and 25% Ta", "family": "dipole layers between amorphous silica and largely crystalline hafnia", "design": {"dopant": "Ta", "codopant": "Mo", "share": 75}, "added_cations_1e14_per_cm2": {"Mo": 5.44, "Ta": 1.81}, "method": "Learned potentials made this structure. NEP89 quenched the two films, and PET-MAD relaxed them, and then, with every mass set to 25 u, melted the middle of the stack at 5000 K, held it at 3200 K for 4.5 ps, cooled it to 1400 K in 9 ps and then to 100 K, and relaxed it. r²SCAN at 500 eV (PAW, Γ point, dipole correction) then relaxed it for up to 12 steps, towards 0.12 eV/Å. Atoms tagged 0 stayed where the potentials put them, and those tagged 2 moved as one body. The undoped stacks' and crystalline oxides' values were calculated beforehand in the DFT code, with the same PAW files. A threshold shift is the vacuum step of a blank, which is the same stack with a layer of HfO₂, less this stack's.", "check_against_measurements": "This method missed its check: for six elements, differences between mean shifts were 0.32 V off, where 0.25 was allowed and predicting no change gives 0.44. That supports a large change's direction, and not its size. The other quantities are unchecked. No measured shift was compared for Mo.", "limits": "There is no silicon channel, gate metal or fixed charge, and the layer was put at the interface by hand. The potentials have no explicit long-range electrostatics. PET-MAD's energies favour large dipoles more than r²SCAN's do, so it probably exaggerates differences between layers. The slab's free faces can set its gap. The melt's height is fixed by an assumed volume for each oxide, which the added thickness mostly repeats.", "note": "This is one small glass. Its step scatters from glass to glass by 0.6 to 1.2 V, depending on the layer, so only the mean of many is a prediction. A state's shares are as the DFT code divides it among the atoms, and another division would give other shares.", "zero_of_the_shifts": "The blank only adds HfO₂ to HfO₂, which should shift nothing, yet its vacuum step lies 0.26 ± 0.05 V from that of the stack with no layer, for an unknown cause. So the zero of these shifts is unsure by about that much, and those from the blank were mostly more negative than the measured ones.", "threshold_shift_of_all_cells_V": {"mean": -0.42, "standard_error": 0.08, "cells": 127, "mean_from_the_stack_with_no_layer": -0.156}, "r2SCAN": {"vacuum_step_hafnia_less_silica_eV": -2.034, "slab_gap_eV": 2.375, "highest_filled_state_shares": {"Si": 0.0, "O": 0.97, "Hf": 0.0, "Mo": 0.03, "Ta": 0.0}, "lowest_empty_state_shares": {"Si": 0.0, "O": 0.36, "Hf": 0.03, "Mo": 0.61, "Ta": 0.0}, "threshold_shift_V": 0.767, "largest_force_left_eV_per_angstrom": 0.08, "dopants": {"Mo": {"effective_coordination_number": 3.93, "oxygen_bond_angstrom": 1.786, "share_of_its_oxygens_on_Si": 0.09, "share_of_its_oxygens_on_Hf": 0.43}, "Ta": {"effective_coordination_number": 4.81, "oxygen_bond_angstrom": 1.919, "share_of_its_oxygens_on_Si": 0.45, "share_of_its_oxygens_on_Hf": 0.45}}, "Si_O_Si_bridges": 44, "oxygens_on_one_Si": 8, "O_O_bonds": 0}, "structure_from_the_learned_potentials": {"cell_angstrom": [10.5, 10.5, 31.0], "elements": "Si O Si O O O O O O Si O O Si O O O Si O O O Si O O O Si O O O O O Si O Si Si Si Si Si Si O O O O O Si Si O O O Si O O Si O Si Si O O Si O Si O O O O Si O O O O O Si O O O O Hf O O O O Hf O O Hf O Hf Hf O O O O O Hf O Hf O Hf O Hf Hf Hf O Hf O Hf O Hf O Hf O O Hf O O Hf O Hf O O O O O O Hf Hf Hf Hf O O O O Hf O O O O O O O O O Hf O O O Mo O Mo Ta O O O O O Mo O Ta O O O O O Mo O O O O Mo Mo O O O O O O", "tags": "1101011001111011100000001111101011110001110010010010100110011011100100011222211212221212111121121112121222112221121122111211122112222222111122121111111111111111111111111111111", "positions_angstrom": [[5.605, 2.642, 11.865], [5.789, 3.831, 12.948], [9.562, 9.841, 6.704], [2.378, 8.379, 10.335], [8.583, 8.67, 6.096], [10.132, 2.858, 11.981], [3.36, 10.276, 13.011], [3.155, 3.699, 8.259], [9.185, 4.072, 5.999], [2.495, 5.514, 11.481], [3.492, 0.17, 10.304], [9.151, 10.479, 12.335], [6.591, 8.265, 9.782], [2.905, 9.26, 7.991], [1.13, 6.382, 11.296], [4.116, 2.095, 11.943], [1.121, 8.001, 11.283], [1.441, 1.63, 7.694], [7.373, 2.01, 6.178], [2.531, 6.176, 7.709], [7.741, 3.559, 6.63], [5.068, 5.57, 7.988], [2.299, 7.861, 5.768], [6.284, 1.317, 8.45], [3.19, 0.802, 11.775], [1.245, 2.958, 9.94], [7.572, 9.367, 10.508], [3.483, 6.278, 12.477], [8.286, 1.978, 10.26], [8.574, 0.166, 7.72], [3.472, 9.247, 9.512], [7.752, 3.458, 8.285], [2.491, 9.154, 13.796], [7.03, 2.482, 9.352], [4.329, 6.785, 13.733], [7.216, 4.21, 13.654], [7.122, 0.737, 7.193], [2.515, 6.272, 6.091], [0.587, 4.054, 7.714], [0.645, 0.866, 17.509], [4.231, 5.631, 14.872], [3.362, 5.463, 10.113], [2.121, 0.061, 5.79], [1.067, 1.28, 6.125], [7.131, 6.844, 12.344], [4.037, 5.784, 5.614], [10.129, 0.573, 5.791], [10.176, 8.58, 10.814], [3.575, 5.255, 8.543], [0.416, 9.106, 7.215], [7.79, 5.422, 12.721], [7.108, 8.424, 6.794], [6.797, 9.75, 14.32], [5.492, 5.781, 6.428], [1.964, 9.177, 6.665], [5.019, 8.682, 9.559], [1.381, 8.566, 12.781], [1.657, 3.068, 8.431], [7.347, 8.009, 8.354], [1.155, 2.848, 11.53], [6.651, 6.971, 10.78], [6.373, 9.893, 6.635], [3.586, 8.099, 14.305], [2.049, 4.083, 12.087], [8.806, 9.089, 11.544], [0.985, 2.749, 5.416], [1.237, 5.369, 5.543], [5.941, 3.164, 10.339], [6.233, 7.219, 6.162], [6.572, 4.59, 6.102], [0.334, 4.105, 6.113], [8.282, 7.966, 12.582], [0.965, 9.757, 21.058], [2.35, 8.205, 23.763], [0.587, 3.271, 25.578], [4.099, 7.091, 24.05], [5.845, 5.684, 23.564], [9.03, 3.738, 18.87], [6.566, 9.167, 21.282], [7.604, 0.464, 25.515], [5.731, 0.33, 21.475], [4.095, 3.275, 25.576], [0.594, 0.462, 25.521], [4.093, 1.84, 24.052], [9.718, 5.529, 16.765], [0.599, 7.088, 24.057], [7.592, 2.727, 19.996], [7.591, 3.274, 25.574], [8.128, 3.975, 21.412], [6.668, 0.088, 16.982], [5.78, 8.028, 16.181], [10.362, 8.242, 18.001], [9.342, 4.424, 25.151], [8.2, 2.921, 13.604], [5.596, 5.502, 21.445], [2.338, 0.428, 23.566], [9.585, 0.367, 21.404], [0.492, 7.012, 21.915], [9.503, 5.386, 21.45], [2.341, 4.423, 25.152], [2.224, 5.744, 21.398], [5.843, 2.956, 23.756], [0.525, 8.076, 19.916], [4.092, 5.715, 25.518], [0.589, 1.838, 24.049], [4.106, 8.523, 25.578], [7.616, 7.88, 20.313], [0.694, 4.452, 21.332], [5.844, 4.425, 25.146], [7.599, 8.524, 25.576], [5.85, 8.208, 23.755], [2.312, 0.634, 21.469], [0.612, 1.636, 21.941], [9.342, 5.684, 23.571], [5.693, 6.869, 17.905], [5.938, 6.661, 19.901], [9.352, 9.676, 25.147], [9.353, 8.206, 23.763], [9.403, 1.42, 19.67], [4.12, 1.738, 21.911], [9.172, 9.123, 20.596], [0.604, 8.52, 25.584], [5.946, 3.9, 20.136], [4.205, 2.822, 19.908], [8.235, 4.174, 16.78], [7.595, 1.84, 24.045], [5.852, 9.673, 25.146], [7.573, 6.608, 21.92], [5.783, 1.368, 19.737], [5.847, 0.431, 23.564], [7.59, 5.716, 25.523], [7.599, 7.091, 24.051], [4.096, 0.464, 25.52], [2.34, 2.952, 23.766], [9.348, 0.43, 23.56], [2.336, 5.68, 23.568], [9.832, 2.848, 16.661], [4.084, 6.726, 21.985], [8.443, 7.852, 15.845], [7.331, 5.715, 17.696], [0.593, 5.713, 25.528], [2.351, 9.673, 25.152], [7.635, 1.334, 21.71], [9.341, 2.958, 23.758], [7.073, 2.634, 17.71], [3.01, 5.394, 16.275], [4.691, 8.572, 18.596], [10.394, 2.486, 18.325], [8.572, 1.753, 12.119], [2.061, 9.258, 18.675], [7.471, 8.15, 18.3], [9.334, 6.611, 19.736], [2.247, 3.886, 16.175], [4.132, 5.648, 17.734], [7.115, 9.198, 15.86], [3.93, 9.854, 20.798], [9.021, 7.084, 17.492], [6.656, 1.46, 12.178], [9.165, 10.263, 15.74], [1.987, 6.79, 19.782], [1.846, 6.618, 16.233], [1.642, 9.64, 15.118], [5.554, 1.721, 17.084], [5.404, 2.095, 15.468], [3.713, 4.402, 21.011], [0.423, 1.533, 14.663], [1.692, 1.372, 11.915], [0.322, 0.289, 15.773], [3.615, 9.922, 18.885], [5.851, 7.085, 13.311], [1.276, 3.33, 18.778], [4.104, 0.381, 17.425], [2.829, 1.293, 19.63], [7.142, 4.602, 15.2], [4.415, 2.89, 17.904]]}, "structure_after_r2SCAN": {"cell_angstrom": [10.5, 10.5, 31.0], "elements": "Si O Si O O O O O O Si O O Si O O O Si O O O Si O O O Si O O O O O Si O Si Si Si Si Si Si O O O O O Si Si O O O Si O O Si O Si Si O O Si O Si O O O O Si O O O O O Si O O O O Hf O O O O Hf O O Hf O Hf Hf O O O O O Hf O Hf O Hf O Hf Hf Hf O Hf O Hf O Hf O Hf O O Hf O O Hf O Hf O O O O O O Hf Hf Hf Hf O O O O Hf O O O O O O O O O Hf O O O Mo O Mo Ta O O O O O Mo O Ta O O O O O Mo O O O O Mo Mo O O O O O O", "tags": "1101011001111011100000001111101011110001110010010010100110011011100100011222211212221212111121121112121222112221121122111211122112222222111122121111111111111111111111111111111", "positions_angstrom": [[5.64, 2.631, 11.891], [5.835, 3.772, 13.03], [9.562, 9.841, 6.704], [2.416, 8.406, 10.368], [8.583, 8.67, 6.096], [10.139, 2.82, 11.972], [3.421, 10.259, 12.94], [3.155, 3.699, 8.259], [9.185, 4.072, 5.999], [2.52, 5.495, 11.495], [3.526, 0.198, 10.256], [9.173, 10.428, 12.352], [6.602, 8.242, 9.786], [2.905, 9.26, 7.991], [1.173, 6.386, 11.31], [4.141, 2.108, 11.929], [1.16, 8.003, 11.305], [1.441, 1.63, 7.694], [7.373, 2.01, 6.178], [2.531, 6.176, 7.709], [7.741, 3.559, 6.63], [5.068, 5.57, 7.988], [2.299, 7.861, 5.768], [6.284, 1.317, 8.45], [3.226, 0.812, 11.731], [1.238, 2.959, 9.936], [7.59, 9.329, 10.527], [3.512, 6.208, 12.528], [8.295, 1.922, 10.244], [8.574, 0.166, 7.72], [3.493, 9.255, 9.504], [7.752, 3.458, 8.285], [2.551, 9.181, 13.777], [7.045, 2.474, 9.356], [4.378, 6.79, 13.737], [7.285, 4.166, 13.693], [7.122, 0.737, 7.193], [2.515, 6.272, 6.091], [0.587, 4.054, 7.714], [0.814, 1.05, 17.557], [4.362, 5.694, 14.937], [3.383, 5.462, 10.121], [2.121, 0.061, 5.79], [1.067, 1.28, 6.125], [7.159, 6.801, 12.324], [4.037, 5.784, 5.614], [10.129, 0.573, 5.791], [10.213, 8.564, 10.825], [3.575, 5.255, 8.543], [0.416, 9.106, 7.215], [7.793, 5.37, 12.711], [7.108, 8.424, 6.794], [6.971, 9.851, 14.425], [5.492, 5.781, 6.428], [1.964, 9.177, 6.665], [5.033, 8.672, 9.563], [1.416, 8.559, 12.812], [1.657, 3.068, 8.431], [7.347, 8.009, 8.354], [1.161, 2.831, 11.523], [6.673, 6.932, 10.763], [6.373, 9.893, 6.635], [3.641, 8.117, 14.294], [2.049, 4.066, 12.085], [8.834, 9.046, 11.55], [0.985, 2.749, 5.416], [1.237, 5.369, 5.543], [5.997, 3.178, 10.377], [6.233, 7.219, 6.162], [6.572, 4.59, 6.102], [0.334, 4.105, 6.113], [8.327, 7.902, 12.574], [1.114, 9.998, 21.288], [2.522, 8.418, 24.005], [0.759, 3.484, 25.82], [4.271, 7.304, 24.291], [6.017, 5.898, 23.806], [9.166, 3.901, 18.995], [6.653, 9.361, 21.464], [7.775, 0.678, 25.757], [5.908, 0.564, 21.702], [4.267, 3.488, 25.818], [0.766, 0.675, 25.762], [4.265, 2.053, 24.293], [9.84, 5.727, 16.971], [0.771, 7.301, 24.298], [7.791, 2.928, 20.18], [7.763, 3.487, 25.816], [8.433, 4.123, 21.588], [6.841, 0.32, 17.075], [5.934, 8.235, 16.349], [10.523, 8.435, 18.22], [9.514, 4.637, 25.393], [8.23, 2.857, 13.592], [5.754, 5.739, 21.673], [2.51, 0.641, 23.808], [9.752, 0.592, 21.622], [0.667, 7.254, 22.154], [9.688, 5.614, 21.685], [2.513, 4.636, 25.393], [2.398, 5.999, 21.619], [6.015, 3.169, 23.998], [0.676, 8.312, 20.138], [4.264, 5.928, 25.759], [0.761, 2.051, 24.291], [4.278, 8.736, 25.82], [7.758, 8.09, 20.538], [0.886, 4.702, 21.552], [6.016, 4.638, 25.387], [7.771, 8.737, 25.818], [6.022, 8.421, 23.996], [2.465, 0.873, 21.708], [0.77, 1.864, 22.185], [9.514, 5.897, 23.812], [5.82, 7.1, 18.091], [6.109, 6.822, 20.088], [9.524, 9.889, 25.389], [9.525, 8.419, 24.004], [9.592, 1.584, 19.838], [4.291, 1.959, 22.153], [9.314, 9.327, 20.859], [0.776, 8.734, 25.825], [6.144, 4.065, 20.484], [4.382, 3.045, 20.13], [8.359, 4.372, 16.911], [7.766, 2.053, 24.287], [6.024, 9.886, 25.388], [7.727, 6.808, 22.149], [5.949, 1.564, 19.948], [6.019, 0.644, 23.806], [7.762, 5.93, 25.765], [7.771, 7.304, 24.292], [4.268, 0.678, 25.761], [2.512, 3.165, 24.008], [9.52, 0.644, 23.801], [2.508, 5.893, 23.81], [9.925, 3.03, 16.774], [4.255, 6.964, 22.225], [8.613, 8.066, 16.076], [7.427, 5.928, 17.791], [0.765, 5.926, 25.77], [2.523, 9.886, 25.393], [7.811, 1.525, 21.926], [9.513, 3.171, 24.0], [7.206, 2.838, 17.887], [3.172, 5.501, 16.369], [4.836, 8.792, 18.825], [10.517, 2.622, 18.422], [8.59, 1.699, 12.102], [2.21, 9.516, 18.926], [7.626, 8.351, 18.531], [9.48, 6.814, 19.958], [2.478, 3.959, 16.351], [4.257, 5.921, 17.828], [7.272, 9.389, 15.999], [4.069, 10.084, 21.038], [9.17, 7.276, 17.724], [6.669, 1.42, 12.166], [9.34, 10.447, 15.793], [2.136, 7.033, 19.997], [1.936, 6.64, 16.235], [1.763, 9.776, 15.097], [5.681, 1.932, 17.28], [5.471, 2.323, 15.677], [3.87, 4.666, 21.164], [0.58, 1.748, 14.761], [1.721, 1.36, 11.892], [0.497, 0.457, 15.819], [3.776, 10.152, 19.141], [5.889, 7.098, 13.288], [1.368, 3.501, 18.883], [4.273, 0.617, 17.67], [2.981, 1.542, 19.874], [7.342, 4.594, 15.241], [4.6, 3.142, 18.145]]}, "run_times": ["melt and quench of 2 cells with the learned potential PET-MAD, 64 runs (175 atoms): 2,414 to 6,155 s each on 4 vCPUs (AMD EPYC, Intel Xeon).", "r²SCAN relaxation, 128 runs (175 atoms): 132 to 1,248 s each on 16 vCPUs (AMD EPYC, Intel Xeon).", "HSE06 single point, 4 runs (175 atoms): 655 to 1,782 s each on 16 vCPUs (AMD EPYC, Intel Xeon)."]}